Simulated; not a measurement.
{"formula": "NaIn(PO4)F", "space_group": "C2/c", "property": "spin–orbit splittings at the band edges", "method": {"name": "r²SCAN with spin–orbit coupling", "program": "dft", "known_error": "In our tests on 11 semiconductors with no atom heavier than tellurium, r²SCAN's split-off energies were typically 5% under the measured ones (in Carrier and Wei, arXiv:cond-mat/0403409), while its gaps are usually too narrow, and its spin splittings have had only one test against measurement (Sakano et al., arXiv:1205.3005)."}, "notes": ["The bands, and so the gap, were made self-consistent with spin–orbit coupling, with no atom moved.", "The crystal has an inversion, which with time reversal keeps every level twofold, so no band's spins are split.", "Coordinates of k are in the reciprocal axes of the conventional cell.", "The remaining notes are on the crystal's structure and ground state.", "The gap in r²SCAN is typically 20 to 30% too narrow, by our tests."], "structure": {"cell": {"a": 6.716, "b": 8.675, "c": 7.629, "beta": 115.12}, "sites": [["Na", "4e", 0, 0.3464, 0.25], ["In", "4a", 0, 0, 0], ["P", "4e", 0, 0.6857, 0.25], ["O", "8f", 0.1127, 0.2124, 0.6515], ["O", "8f", 0.1699, 0.4213, 0.9015], ["F", "4e", 0, 0.098, 0.25]], "relaxed_in": "r²SCAN", "starting_structure": "a calculated one from the Open Quantum Materials Database"}, "values": {"r²SCAN_gap_without_the_coupling_eV": 4.24, "r²SCAN_gap_with_the_coupling_eV": 4.24, "valence_top_at": "near k = (0.38, 0, −0.44)", "conduction_bottom_at": "Γ", "valence_spin_splitting_meV": 0, "valence_spin_splitting_coefficient_α_eV_Å": 0, "conduction_spin_splitting_meV": 0, "conduction_spin_splitting_coefficient_α_eV_Å": 0}, "ground_state": {"method": "r²SCAN", "program": "dft", "energy_above_hull_meV_per_atom": 0, "magnetic_order": "none"}, "notes_on_the_results": {"notes": ["Without the coupling, neither edge is a threefold level that lies clear of the other bands, so no split-off energy is given."]}, "run_times": {"this_property": ["r²SCAN+SOC single point with band energies (16 atoms, 48 k-points, with a search for the band edges over many further k-points): 11 s on 16 vCPUs (Intel Xeon)."]}}